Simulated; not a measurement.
{"formula": "Tl2SrV3F12", "space_group": "C2/m", "property": "relaxed structure and formation energy", "method": {"name": "r²SCAN+U (U = 1 eV on V)", "program": "our DFT code", "known_error": "On oxides and halides with a U in our tests, it missed measured formation enthalpies by 0.03 eV per atom and volumes by 1% on average. Its competing phases and elements may have used any of our builds. Put on one zero, their energies agreed within 0.13 meV per atom in nine of ten, but about one magnetic run in fifty ended in another state."}, "notes": ["A learned potential took the relaxation's first steps, and DFT finished it. No distortion of lower symmetry was looked for, except any that an order of spins or orbitals brings, so the crystal may be unstable against one.", "The values with spin–orbit coupling rest on a further run, with no atom moved and the spins started along c. All the others leave it out. In our tests on six compounds, our DFT code and VASP differed by 0.01 eV per atom on average in the coupling's effect on the formation energy.", "The hull is built from a list of measured and predicted phases of these elements, in the same method. Most of those were relaxed by a learned potential and then loosely by DFT, which in a few left the potential's cell as it was.", "The energies of the metals with a U, and of O₂, F₂ and Cl₂, each have a shift that is fitted to measured formation enthalpies.", "In our tests on fluorides of Cr and Co, the method favoured the metal's higher valence by about 0.2 eV per metal atom, which bears on the energy above the hull.", "The states at the Fermi level are averaged over about 0.1 eV.", "A label such as V1 counts that element's sites, in the structure's order.", "Our list of phases has no other structure of this formula, so none was compared.", "r²SCAN+U can choose the wrong magnetic order, or give one to a crystal that really has none.", "With a U, an order of the d orbitals can distort a crystal far more than it really does."], "caution": "Some of these results are doubtful; see the notes after them.", "values": {"formation_energy_eV_per_atom": -3.089, "energy_above_hull_meV_per_atom": 11, "band_gap_eV": 0.0, "states_at_fermi_level_per_eV_per_atom": 0.21, "unenhanced_sommerfeld_coefficient_mJ_per_K2_per_mol_of_atoms": 0.49, "density_g_per_cm3": 5.2, "volume_Å3_per_atom": 15.57, "magnetic_order": "ferrimagnetic", "kind_of_order_is_decided_in_this_method": false, "net_moment_μB_per_formula_unit": 2.99, "formation_energy_with_spin_orbit_eV_per_atom": -3.067, "band_gap_with_spin_orbit_eV": 0.0, "states_at_fermi_level_with_spin_orbit_per_eV_per_atom": 0.21, "dimensions_of_bonding": 3, "is_polar": false, "nearest_neighbours_Å": {"V–F": 1.88, "Tl–F": 2.5, "Sr–F": 2.51}, "neighbours": {"Tl": "5 F (1 at 2.50, 2 at 2.86 and 2 at 2.88 Å) [3 more F at 3.37 to 3.38 Å]", "Sr": "10 F (4 at 2.51, 2 at 2.70 and 4 at 2.76 Å)", "V1": "6 F (2 at 1.88 and 4 at 1.96 Å) [VF₆ octahedron, angles 85 to 95°]", "V2": "6 F (2 at 1.97, 2 at 1.99 and 2 at 2.04 Å) [VF₆ octahedron, angles 82 to 98°]", "F1": "1 V at 1.88 Å, 1 Tl at 2.50 Å and 1 Sr at 2.70 Å", "F2": "2 V at 1.97 Å (144° apart)", "F3": "2 V at 1.96 and 2.04 Å (136° apart) and 1 Sr at 2.76 Å", "F4": "1 V at 1.99 Å, 1 Sr at 2.51 Å and 2 Tl at 2.86 and 2.88 Å"}, "shortest_distances_of_other_pairs_Å": {"Sr–V": 3.48, "V–V": 3.71, "Tl–V": 3.98}, "lowest_mixture_of_other_formulas": [{"formula": "TlVF4", "space_group": "C2/c", "share_of_atoms": 0.333, "formation_energy_eV_per_atom": -2.828, "structure_is_by_analogy": true}, {"formula": "Sr2VF7", "space_group": "P2_1/c", "share_of_atoms": 0.278, "formation_energy_eV_per_atom": -3.856, "structure_is_by_analogy": true}, {"formula": "TlV2F6", "space_group": "C2/m", "share_of_atoms": 0.25, "formation_energy_eV_per_atom": -2.893, "structure_is_from": "our own calculations"}, {"formula": "TlVF3", "space_group": "Pm-3m", "share_of_atoms": 0.139, "formation_energy_eV_per_atom": -2.61, "structure_is_by_analogy": true}], "energy_above_that_mixture_meV_per_atom": 11}, "structure": {"cell": {"a": 12.798, "b": 7.488, "c": 6.967, "beta": 122.92}, "sites": [["Tl", "4i", 0.3573, 0, 0.5829], ["Sr", "2a", 0, 0, 0], ["V", "2c", 0, 0, 0.5], ["V", "4e", 0.25, 0.25, 0], ["F", "4i", 0.1341, 0, 0.4615], ["F", "4i", 0.3071, 0, 0.0532], ["F", "8j", 0.0736, 0.1787, 0.7453], ["F", "8j", 0.1816, 0.2114, 0.1934]], "relaxed_in": "r²SCAN+U (U = 1 eV on V)", "before_relaxation": {"source": "a calculated one from the Alexandria database", "space_group": "R-3m", "cell": {"a": 7.733, "c": 17.638}, "sites": [["Tl", "6c", 0, 0, 0.373], ["Sr", "3a", 0, 0, 0], ["V", "9d", 0.5, 0, 0.5], ["F", "18h", 0.1241, 0.8759, 0.1551], ["F", "18h", 0.1583, 0.8417, 0.7205]]}}, "notes_on_the_results": {"notes": ["The crystal's relaxation moved far from the starting structure.", "The crystal's relaxation began in space group R-3m with 18 atoms in the primitive cell, and didn't keep that symmetry.", "Through its 5 F, Tl shares a face with 1 Sr, edges with 2 Tl, and corners with 2 Sr and 5 V. Through its 10 F, Sr shares faces with 2 Tl and 2 V, edges with 4 V, and corners with 4 Tl. Through its 6 F, V1 shares faces with 2 Sr, and corners with 2 Tl and 4 V (V–F–V 136°). Through its 6 F, V2 shares edges with 2 Sr, and corners with 4 Tl and 4 V (V–F–V 136 to 144°).", "The formation energy is relative to hcp Tl, fcc Sr (ferromagnetic in r²SCAN, unlike the real metal; the moments lower that metal by about 8 meV per Sr atom), V's fitted energy and F₂'s fitted energy.", "The magnetic order is undecided, since the lowest states are too close to rank with confidence.", "Against the structure on which the magnetic orders were first compared, the lowest one's relaxation strains the crystal by up to 4.6% and shifts atoms by up to 0.62 Å.", "Occupations of the d shells' natural orbitals, out of 1 for each spin, with U = 1 eV on V: V2, majority 0.99 × 2, 0.56, 0.17, 0.14 and minority 0.14, 0.12, 0.06, 0.05, 0.04; V1, majority 0.99 × 2, 0.22, 0.18, 0.12 and minority 0.20, 0.17, 0.09, 0.08, 0.07.", "The electrons with a U may settle in several states, and this is the lowest that a search found in this cell. The orbitals with a U have less symmetry than the starting structure, and the atoms were free to follow.", "Any gap is under 0.05 eV. Its Fermi level lies about 0.3 eV above a gap of about 0.5 eV, with 1 electron between them for every 18 atoms, and about 0.3 eV below a gap of about 1.0 eV, with 2 holes between them for every 18 atoms.", "With spin–orbit coupling it has no gap, as the last band that the electrons could fill and the next, of both spins together, overlap by at least 0.02 eV. Without it there is none, as they overlap by at least 0.02 eV. The two overlaps come from different k-points, so a change in them needn't all be the coupling's.", "The crystal comes out as a metal with its U, which suits insulators: a U favours moments, and an order of charges or orbitals that would open a gap can be missed."]}, "run_times": {"relaxation_and_ground_state": ["The learned potential PET-OMat, first guess at the structure, which DFT may not use (18 atoms): 9 s on 4 vCPUs (AMD EPYC).", "Our DFT code, r²SCAN+U single point, 13 runs (18 atoms): from 13 s (24 k-points, spin-polarised, light settings) to 43 s (36 k-points, spin-polarised) on 4 vCPUs (Intel Xeon), summing to 5.2 min.", "Our DFT code, r²SCAN+U single point, 24 runs (spin-polarised): from 7 s (18 atoms, 48 k-points, light settings) to 58 s (36 atoms, 24 k-points, light settings) on 16 vCPUs, summing to 8.2 min.", "Our DFT code, r²SCAN+U search for the lowest filling of the orbitals, 3 runs (18 atoms, spin-polarised, light settings): from 30 s (12 k-points) to 4.5 min (2×2×2 k-mesh) on 4 vCPUs (Intel Xeon), summing to 6.6 min.", "Our DFT code, r²SCAN+U relaxation, 19 runs (spin-polarised): from 11 s (18 atoms, 7×7×7 k-mesh, 2 steps) to 10 min (36 atoms, 108 k-points, 22 steps) on 16 vCPUs, summing to 39 min.", "Our DFT code, r²SCAN+U single point with band energies, 2 runs (18 atoms, 400 k-points, spin-polarised): 21 s (bands at 30 k-points) and 2.0 min (bands at 218 k-points) on 16 vCPUs.", "Our DFT code, r²SCAN+U single point with density of states (18 atoms, 75 k-points, 600-point k-mesh for the density of states, spin-polarised): 24 s on 16 vCPUs (AMD EPYC).", "Our DFT code, r²SCAN+U+SOC single point with density of states (18 atoms, 75 k-points, 600-point k-mesh for the density of states): 5.7 min on 16 vCPUs (AMD EPYC).", "Our DFT code, r²SCAN+U+SOC single point with band energies (18 atoms, 75 k-points, bands at 17 k-points): 20 s on 16 vCPUs (AMD EPYC).", "Together these used 16 vCPU-hours."]}}